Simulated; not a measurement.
{"formula": "Sr2NiPoO6", "space_group": "C2/m", "property": "refractive index and optical absorption", "method": {"name": "r²SCAN+U by independent particles, moved to HSE06's gap, without excitons, local fields, phonons or spin–orbit coupling", "program": "dft", "known_error": "We have no test on magnets, and in our tests on 54 other crystals with direct gaps over 1.2 eV, it missed the refractive index measured below the gap by 3% on average."}, "notes": ["In a magnet one shift for all transitions is crude, and those within an ion's own shell, which colour many such crystals, are missing. Its magnetic order, with its orbitals, has less symmetry than the given structure, and so adds to any difference between polarisations. Domains, or warmth, would average that part out. If p, d or f levels of Po form a band edge, spin–orbit coupling mixes them, which can brighten a weak or forbidden transition, though not one that parity forbids, and can shrink the spread between polarisations.", "The onsets share the error of HSE06's gap. In our tests on 44 magnetic insulators of 3d metals, HSE06 missed the measured gap, mostly an edge of absorption, by 0.7 eV on average, and was usually too wide.", "The remaining notes are on the crystal's structure and ground state.", "Nearly all the compounds of Po from which the hull is built are copies of like elements' compounds, so a missing competing phase is likelier than usual.", "In our tests on oxides of divalent Mn or Ni, the gap in r²SCAN with a U was mostly too narrow, by up to 1.8 eV.", "r²SCAN+U can choose the wrong magnetic order, or give one to a crystal that really has none."], "caution": "Some of these results are doubtful; see the notes after them.", "values": {"refractive_index_at_long_wavelengths": 2.26, "electronic_permittivity": 5.13, "refractive_index_at_589_nm": 2.54, "refractive_index_at_589_nm_by_polarisation": {"at 23° from a": 2.51, "at 51° from b": 2.53, "at 44° from c": 2.59}, "birefringence_at_long_wavelengths": 0.043, "birefringence_at_589_nm": 0.08, "abbe_number": null, "onset_of_direct_absorption_at_1_per_μm_eV": 2.19, "onset_above_band_gap_eV": 0.82, "onset_of_direct_absorption_at_10_per_μm_eV": 2.63, "direct_absorption_at_589_nm_per_μm": 0.82, "efficiency_of_an_ideal_solar_cell_0.5_μm_thick_by_direct_absorption_percent": 15.2}, "structure": {"cell": {"a": 9.896, "b": 5.69, "c": 5.775, "beta": 125.68}, "sites": [["Sr", "4i", 0.2513, 0, 0.7581], ["Ni", "2a", 0, 0, 0], ["Po", "2d", 0, 0.5, 0.5], ["O", "4i", 0.2513, 0, 0.3251], ["O", "8j", 0.0405, 0.2499, 0.788]], "relaxed_in": "r²SCAN+U (U = 2.4 eV on Ni)", "starting_structure": "a calculated one, made by putting other elements into a structure from the Materials Project or the Crystallography Open Database, with its cell estimated from like compounds, by learned potentials and a fit to DFT's volumes"}, "ground_state": {"method": "r²SCAN+U", "program": "dft", "energy_above_hull_meV_per_atom": 0, "magnetic_order": "antiferromagnetic"}, "notes_on_the_results": {"notes": ["Every transition is moved up by 0.58 eV, which makes the least direct gap 1.37 eV, as in HSE06. That is also its band gap.", "The transition across r²SCAN+U's least direct gap is forbidden or nearly so: its Kane energy 2|p|²/m is under 0.01 eV. The first transition at that point whose mean Kane energy is 1 eV or more lies 1.08 eV higher.", "Direct absorption that is under 1 per μm, but can still matter in a thick piece, begins at the least direct gap of 1.37 eV.", "Some polarisation reaches 1 per μm at 2.02 eV, and at 2.34 eV all of them do, a spread of 0.32 eV. The first polarisation lies at 42° from c and the last at 39° from c, 80° apart.", "Up to 8 eV, the mean ε₂, smoothed by 0.1 eV, has peaks of 5.6 at 3.2 eV and 1.8 at 5.6 eV.", "Light of 589 nm lies above the direct gap, so the index there is the real part of a complex one, which we haven't tested and which can change fast with the wavelength. The mean index rises by 0.4355 from 656 to 486 nm, for an Abbe number of 3.5, which doesn't count, since the crystal absorbs at or near those wavelengths.", "Sunlight (AM1.5G) offers 34.0 mA/cm² above the band gap of 1.37 eV, of which a film 500 nm thick on a mirror, with no reflection at its front, absorbs 15.7. With only the radiative loss of a perfect absorber with that gap, a film's efficiency would be 15.2%.", "The remaining notes are on the crystal's structure and ground state.", "In its magnetic order, a distortion shifts atoms by up to 0.03 Å, which is averaged out in the structure that is given."]}, "run_times": {"this_property": ["HSE06 single point with band energies (20 atoms, 36 k-points, bands at 3 k-points, spin-polarised): 2.2 min on 16 vCPUs (Intel Xeon).", "r²SCAN+U single point with independent-particle optics, 2 runs (20 atoms, 150 k-points, spin-polarised): 56 s (1 k-point for the optics, 56 empty bands) and 50 min (88 empty bands, k·p interpolation between the k-points) on 16 vCPUs.", "Together these used 14 vCPU-hours."]}}